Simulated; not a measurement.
{"formula": "Ba(AsF6)2", "space_group": "P1", "property": "point defect", "of": {"defect": "interstitial H"}, "method": {"name": "r²SCAN+rVV10 supercell at one k-point, searched from several starting structures in PBEsol, relaxed in VASP, given its energies by single points in our DFT code, corrected for its size, and set against HSE06's band edges", "program": "VASP 6.6.1 for the supercells' structures, with our DFT code for their energies, our DFT code for the band edges and the permittivity, and pydefect 0.10.1 for the correction", "known_error": "Hydrogen's levels were 0.07 eV from measured ones on average in eight semiconductors, though in wide gaps it came out deep where a shallow state is also seen; formation energies were 0.5 eV off for Schottky and Frenkel pairs, nearly all in halides, and a like calculation of neutral oxygen vacancies was 0.8 eV off. All those tests but the oxygen vacancies' had VASP's energies for the supercells, and not our DFT code's. The cells weren't relaxed again in our DFT code, which would usually change the energies only slightly. A capture's relaxation and emission peak are more sensitive to that."}, "notes": ["Charges from +1 to −1 were calculated, in a supercell of 60 atoms whose images lie 9.8 Å apart. There, at one mean-value k-point, away from Γ, VASP relaxed eleven defect structures with PBEsol, and then, with r²SCAN+rVV10, the best at each charge that the defect held. A relaxation stops, often at its first step in the second functional, once it is predicted to gain under 4 meV more in the first or 8 meV in the second, and that gain is counted. One that runs out of steps may have up to 50 meV left. The size correction (after Kumagai and Oba) uses a static permittivity of 3.8 to 4.9 by axis.", "Only its likeliest places were calculated, so a lower one may have been missed. Only the nearest neighbours are listed, so longer bonds may be left out. HSE06 often makes so wide a gap too narrow, by a few tenths of an eV or, in the widest, by over 2 eV, so levels may lie further from one edge or both than is given, and one just inside the true gap may be missed. The edges' error also passes into the formation energies of charged states, and of those with a shallow or localised carrier.", "The remaining notes are on the crystal's structure and ground state.", "The gap of a halide in r²SCAN+rVV10 is typically 25 to 35% too narrow, by our tests."], "structure": {"cell": {"a": 4.907, "b": 5.307, "c": 9.556, "alpha": 76.6, "beta": 74.54, "gamma": 62.52}, "sites": [["Ba", "1a", 0, 0, 0], ["As", "1a", 0.4859, 0.5433, 0.2646], ["As", "1a", 0.9002, 0.6747, 0.7371], ["F", "1a", 0.0508, 0.512, 0.9065], ["F", "1a", 0.1001, 0.8836, 0.7138], ["F", "1a", 0.0845, 0.7476, 0.2861], ["F", "1a", 0.2105, 0.407, 0.652], ["F", "1a", 0.4546, 0.4612, 0.0965], ["F", "1a", 0.4509, 0.2412, 0.3538], ["F", "1a", 0.5191, 0.8523, 0.1496], ["F", "1a", 0.5228, 0.6446, 0.4104], ["F", "1a", 0.5892, 0.9331, 0.8489], ["F", "1a", 0.6913, 0.4653, 0.7942], ["F", "1a", 0.7356, 0.8453, 0.5885], ["F", "1a", 0.8889, 0.3548, 0.2093]], "relaxed_in": "r²SCAN+rVV10", "starting_structure": "a guess, made by putting other elements into another crystal's structure, and relaxing or resizing it with learned potentials"}, "values": {"host_band_gap_eV": 8.05, "stable_charges": [1, -1], "transition_levels": [{"charges": "+1/-1", "above_valence_band_eV": 5.11, "below_conduction_band_eV": 2.94}], "formation_energy_with_fermi_level_at_valence_band_top_eV": {"+1": -3.4, "0": 1.85, "-1": 6.82}, "formation_energy_with_fermi_level_in_mid_gap_eV": 0.63, "growth_for_these_energies": {"favours_the_defect": "most", "chemical_potentials_from_elements_at_0_K_eV": {"H": -1.08}, "in_equilibrium_with": ["solid Ba(AsF₆)F (structure by analogy)", "solid Ba(AsF₃)(AsF₆)₂ (structure by analogy)", "solid Ba(HF)(AsF₆)₂ (structure by analogy)"]}}, "ground_state": {"method": "r²SCAN+rVV10", "program": "our DFT code", "energy_above_hull_meV_per_atom": 0, "magnetic_order": "none"}, "notes_on_the_results": {"notes": ["Aligned by the mean electrostatic potential, HSE06's valence-band top lies 1.18 eV below r²SCAN+rVV10's, and its conduction-band bottom 0.56 eV above r²SCAN+rVV10's, whose gap is 6.32 eV with the supercell's settings. Unless it is said below, a deep level stays put while those edges move, so its depth changes by that edge's shift.", "The formation energies and levels are from single points in our DFT code with r²SCAN+rVV10, at the same k-point, on the structures that VASP relaxed: the perfect cell's and the defect's at charges of +1, 0 and −1. The elements' energies are our DFT code's too, as the chemical potentials are. The structures, the spins, the orbitals that decide which states count and the relaxation that follows a capture are VASP's. So are r²SCAN's own gap and band edges above, and the energy by which the perfect crystal traps a carrier, which therefore compares only roughly with the energies here.", "The level (+1/−1) takes more than one electron at once (negative U), and there the charge 0 lies 0.14 eV higher.", "At a charge of +1, it has 2 F at 1.06 to 1.27 Å. At a charge of −1, it has 1 F at 0.94 Å, and one F atom has moved 1.6 Å towards it.", "From H₂ gas at 1000 K and 1 bar, whatever else that would form, H⁺ costs −3.77 eV with the Fermi level at the valence-band top.", "F₂ and H₂ are taken as no richer than at 1000 K and 1 bar, and all else is at 0 K. Steam and hydrogen's other gaseous compounds are counted only as solids at 0 K, so in a crystal that hydrogen reduces easily the true formation energy is higher. With the Fermi level less than 3.40 eV above the valence-band top, or less than 1.23 eV below the conduction-band bottom, its energy is below zero, so it would form until it had pushed the Fermi level back.", "At one or more charges, the potentials at the distant atoms, on which the correction for the supercell's size is aligned, disagree among themselves. So that correction is unusually uncertain there, and the values that it's likeliest to spoil aren't given."]}, "run_times": {"this_property": ["Our DFT code, r²SCAN single point (15 atoms, 60 k-points): 22 s on 4 vCPUs (AMD EPYC).", "Our DFT code, r²SCAN single point (15 atoms, 192 k-points): 12 s on 16 vCPUs (AMD EPYC).", "Our DFT code, r²SCAN single point with band energies, 2 runs (15 atoms, 60 k-points): 9 s (bands at 52 k-points) and 17 s (bands at 176 k-points) on 16 vCPUs (AMD EPYC).", "Our DFT code, HSE06 single point with band energies (15 atoms, 24 k-points, bands at 2 k-points): 84 s on 16 vCPUs (AMD EPYC).", "Our DFT code, r²SCAN single point with band energies (15 atoms, 96 k-points, bands at 4 k-points): 11 s on 16 vCPUs (AMD EPYC).", "Our DFT code, r²SCAN DFPT Γ-point phonons, permittivity and Born charges with their ground state (15 atoms, 60 k-points, further k-points of its own for the field's response): 45 s on 16 vCPUs (AMD EPYC).", "pydefect, finite-size charge corrections, 12 runs: 2 to 3 s each on 4 vCPUs, summing to 28 s.", "Our DFT code, r²SCAN+rVV10 single point, 4 runs (1 k-point): from 16 s (60 atoms) to 56 s (61 atoms, spin-polarised) on 4 vCPUs (Intel Xeon), summing to 2.1 min.", "Our DFT code, r²SCAN+rVV10 single point with band energies (15 atoms, 96 k-points, bands at 4 k-points): 33 s on 4 vCPUs (Intel Xeon).", "Its runs, timed or not, include those on the perfect crystal, and any on an element, but not those behind its hull of competing phases."]}}